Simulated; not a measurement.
{"formula": "LaInGe", "space_group": "P3m1", "property": "orbital make-up of the electronic states", "method": {"name": "r²SCAN, with Löwdin's projections of the states", "program": "our DFT code", "known_error": "In our tests on 61 crystals, our DFT code and VASP agreed within 0.05 eV on a centre and 1 point on a share nine times in ten, but another choice of orbitals often changes a share by 10 to 60% of itself, and typically moves a centre by 0.1 eV, or by 0.3 for an early metal's d and 0.7 for a metal's p."}, "notes": ["Our DFT code projects the states on free atoms' orbitals, made orthogonal by Löwdin's method, and our own script averages over energy, so counts and shares are approximate.", "A shell's centre is the mean energy of the middle 80% of its filled states, over all its element's atoms, and its marks are the means around their 10% and 90% points. Its count includes its share of the bonds, so a formally empty shell has one too.", "Energies are from the Fermi level, and states are counted down to −12 eV, or −17 for La 5d, In 5s, In 5p, Ge 4s and Ge 4p. A shell may have gaps between its marks, so its centre is a mean and needn't be a level. Weight in a distant band can pull a mark far out, and the centre too.", "Densities of states are of both spins, and are converged to about 5%, except beside narrow peaks and in dips. Those at the Fermi level are averaged over about 0.1 eV, so beside a steep edge they take in its tail.", "The rest of the states lies in shells that aren't named, such as most elements' outer s, or in no orbital, as between the atoms. Most metals' empty p shells aren't projected on, so their neighbours' counts and shares take in part of that weight.", "The d shell of La is wide enough to take in part of the neighbours' states, so its weight in the filled states and at the Fermi level can be too high.", "The f shell of La is empty in the free atom, so its count is mixed in from other states, and its weight in the filled states and at the Fermi level depends much on the projection.", "These states are calculated without spin–orbit coupling, which would split In 5p."], "values": {"filled_shells": {"La 5d": {"electrons_per_atom": 2.1, "centre_eV": -2.48, "lower_mark_eV": -7.3, "upper_mark_eV": -0.8}, "La 4f": {"electrons_per_atom": 0.2, "centre_eV": -1.66, "lower_mark_eV": -4.7, "upper_mark_eV": -0.4}, "In 5s": {"electrons_per_atom": 1.1, "centre_eV": -6.06, "lower_mark_eV": -9.6, "upper_mark_eV": -2.6}, "In 5p": {"electrons_per_atom": 2.0, "centre_eV": -3.08, "lower_mark_eV": -8.8, "upper_mark_eV": -1.2}, "Ge 4s": {"electrons_per_atom": 1.3, "centre_eV": -8.91, "lower_mark_eV": -10.0, "upper_mark_eV": -4.9}, "Ge 4p": {"electrons_per_atom": 2.8, "centre_eV": -2.97, "lower_mark_eV": -6.0, "upper_mark_eV": -1.5}}, "states_at_the_fermi_level_per_eV_per_atom": 0.15, "mean_states_per_eV_per_atom_in_ranges_from_the_fermi_level": {"−1.5 to 0 eV": 0.31, "−0.3 to 0 eV": 0.088, "0 to 0.3 eV": 0.2, "0 to 1.5 eV": 0.99}, "shares_at_the_fermi_level_percent": {"La 5d": 43, "Ge 4p": 23, "La 4f": 13, "In 5p": 10, "In 5s": 5, "Ge 4s": 2, "the rest": 4}, "states_at_the_fermi_level_per_eV_per_atom_of_its_element": {"La 5d": 0.19, "La 4f": 0.058, "In 5s": 0.023, "In 5p": 0.043, "Ge 4s": 0.009, "Ge 4p": 0.1}}, "structure": {"cell": {"a": 4.43, "c": 4.815}, "sites": [["La", "1a", 0, 0, 0], ["In", "1b", "1/3", "2/3", 0.4332], ["Ge", "1c", "2/3", "1/3", 0.6355]], "relaxed_in": "r²SCAN", "starting_structure": "a calculated one from the Alexandria database"}, "ground_state": {"method": "r²SCAN", "program": "our DFT code", "energy_above_hull_meV_per_atom": 19, "magnetic_order": "none"}, "notes_on_the_results": {"notes": ["Within 1.5 eV of the Fermi level the density of states, per eV and atom and averaged over about 0.1 eV, is highest (3.50) at the upper end of that range. Within 1.5 eV of the Fermi level it is lowest (0.078) at −0.15 eV."]}, "run_times": {"this_property": ["Our DFT code, r²SCAN single point with density of states (3 atoms, 648 k-points, 4,046-point k-mesh for the density of states): 33 s on 4 vCPUs (AMD EPYC)."]}}